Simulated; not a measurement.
{"formula": "KHoIn2I6", "space_group": "R3", "property": "orbital make-up of the electronic states", "method": {"name": "r²SCAN+rVV10, with Löwdin's projections of the states", "program": "our DFT code", "known_error": "In our tests on 61 crystals, our DFT code and VASP agreed within 0.05 eV on a centre and 1 point on a share nine times in ten, but another choice of orbitals often changes a share by 10 to 60% of itself, and typically moves a centre by 0.1 eV, or by 0.3 for an early metal's d and 0.7 for a metal's p."}, "notes": ["Our DFT code projects the states on free atoms' orbitals, made orthogonal by Löwdin's method, and our own script averages over energy, so counts and shares are approximate.", "A shell's centre is the mean energy of the middle 80% of its filled states, over all its element's atoms, and its marks are the means around their 10% and 90% points. Its count includes its share of the bonds, so a formally empty shell has one too.", "Energies are from the valence-band top, and states are counted down to −17 eV. A shell may have gaps between its marks, so its centre is a mean and needn't be a level. Weight in a distant band can pull a mark far out, and the centre too.", "The shares of the highest filled and the lowest empty state are means over any states that are degenerate with them. Those within 0.3 eV can differ, since a flatter band nearby can outweigh that state.", "The rest of the states lies in shells that aren't named, such as most elements' outer s, or in no orbital, as between the atoms. Most metals' empty p shells aren't projected on, so their neighbours' counts and shares take in part of that weight.", "The d shell of Ho is wide enough to take in part of the neighbours' states, so its weight in the filled states can be too high.", "These states are calculated without spin–orbit coupling, which would split I 5p and In 5p.", "The remaining notes are on the crystal's structure and ground state.", "Ho is calculated as trivalent, with its 4f electrons held in the core, so their moment and levels are left out. Its PAW file is pslibrary's, regenerated with an added f projector that was set by agreement with VASP.", "The gap in r²SCAN+rVV10 is usually too narrow, but the 4f levels that are left out, above all Pr's and Tb's, can really lie inside a wide gap, and make the real one narrower still.", "The ground state's values with spin–orbit coupling are our DFT code's without it, plus the changes that VASP finds in r²SCAN, since our DFT code can't add it with our PAW files that hold 4f electrons in the core."], "values": {"filled_shells": {"K 3p": {"electrons_per_atom": 6.0, "centre_eV": -13.59, "lower_mark_eV": -13.6, "upper_mark_eV": -13.4}, "Ho 5d": {"electrons_per_atom": 1.8, "centre_eV": null, "lower_mark_eV": null, "upper_mark_eV": -1.3}, "In 5s": {"electrons_per_atom": 2.0, "centre_eV": -2.69, "lower_mark_eV": -4.4, "upper_mark_eV": -0.2}, "In 5p": {"electrons_per_atom": 0.9, "centre_eV": null, "lower_mark_eV": null, "upper_mark_eV": -1.4}, "I 5p": {"electrons_per_atom": 5.4, "centre_eV": -2.04, "lower_mark_eV": -3.3, "upper_mark_eV": -1.0}}, "shares_within_0.3_eV_of_the_valence_band_top_percent": {"I 5p": 57, "In 5s": 37, "Ho 5d": 3, "In 5p": 2, "the rest": 2}, "shares_within_0.3_eV_of_the_conduction_band_bottom_percent": {"Ho 5d": 63, "In 5p": 23, "I 5p": 6, "the rest": 8}, "shares_of_the_highest_filled_state_percent": {"I 5p": 54, "In 5s": 39, "Ho 5d": 3, "In 5p": 2, "the rest": 1}, "shares_of_the_lowest_empty_state_percent": {"Ho 5d": 61, "In 5p": 29, "I 5p": 3, "the rest": 7}}, "structure": {"cell": {"a": 8.576, "c": 20.777}, "sites": [["K", "3a", 0, 0, 0], ["Ho", "3a", 0, 0, 0.4876], ["In", "3a", 0, 0, 0.2792], ["In", "3a", 0, 0, 0.7969], ["I", "9b", 0.0198, 0.4012, 0.2327], ["I", "9b", 0.0573, 0.6707, 0.0646]], "relaxed_in": "r²SCAN+rVV10", "starting_structure": "a calculated one from the Alexandria database"}, "ground_state": {"method": "r²SCAN+rVV10", "program": "our DFT code", "energy_above_hull_meV_per_atom": 54, "magnetic_order_without_4f_moments": "none"}, "notes_on_the_results": {"notes": ["Part of Ho 5d lies far down, among the s bands, which pull its lower mark down to −10.9 eV, and can pull its centre too, which comes out at −3.18 eV, so neither is given as a value.", "Part of In 5p lies far down, among the s bands, which pull its lower mark down to −12.2 eV, and can pull its centre too, which comes out at −3.61 eV, so neither is given as a value.", "The highest energy at which K 3p holds most of the states is −13.54 eV, and the next band begins 0.95 eV above that."]}, "run_times": {"this_property": ["Our DFT code, r²SCAN+rVV10 single point with density of states (10 atoms, 4×4×4 k-mesh, 8×8×8 k-mesh for the density of states): 53 s on 16 vCPUs (Intel Xeon)."]}}